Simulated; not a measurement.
{"material": "amorphous Ga₂Zr₂O₇ on 4H-SiC", "family": "amorphous insulators on GaN and silicon carbide", "design": {"channel": "4H-SiC", "host": "Zr", "guest": "Ga", "share": 0.5, "nitrogen": 0}, "what": "one periodic stack of amorphous Ga₂Zr₂O₇ and 4H-SiC(0001), with two interfaces", "formula": "Ga18Zr18C120H24O75Si120", "method": "Quenched from the melt with the learned potential PET-MAD, and partly relaxed in r²SCAN with the channel's inner planes held. The barriers use this stack's line-up, HSE06 edges for the channel, and dielectric-dependent PBE0 edges for the vibrating glass. The channel is two mirrored halves, whose backs are capped with hydrogen and face each other across a gap.", "check_against_measurements": {"summary": "Barriers for holes were compared with 18 photoemission values from three groups, mostly of simple oxides on GaN. A change of insulator within one group's values was 0.63 eV off, against 1.03 eV for predicting no change, but among the metal oxides alone it was hardly better than predicting no change. Barriers for electrons failed the same check (1.6 eV off, no better than no change), and oxynitrides, the interface's own dipole and the other properties are unchecked.", "properties": {"barrier for holes": {"bar": "missed, with an error in a change of 0.63 eV, where 0.5 was allowed and predicting no change gives 1.03", "least_change_taken_as_resolved": "0.65 eV"}}, "failed": {"barrier for electrons": "an error in a change of 1.63 eV, against a bar of 0.50 and 1.60 for predicting no change"}}, "known_limit": "Against 12 measured cases on GaN and SiC, ten of this method's conduction edges were within about 0.8 eV, as often high as low. MgO's was about 3 eV too low, and that of an oxide of Al and Ti 1.5 eV too high. So a change in the barrier for electrons between insulators was no better than predicting none.", "caveats": ["By our own rule, a cell is partly crystallised if its cations' strongest Bragg peak is over half a perfect crystal's. Glassy ones have 0.15 to 0.4 of it, and some lie between.", "The hybrid's gaps of these glasses can miss those of real films by about 2 eV either way. Silica's is 9.9 eV against a measured 8.9 (Afanas'ev and Stesmans, 2000), and MgO's barriers on GaN are 2.3 eV for holes and 0.1 for electrons, against a measured 1.2 and 2.8 (Supardan and colleagues, 2019)."], "quench_ps": 13.8, "partly_crystallised": false, "strongest_bragg_peak_of_the_cations": 0.345, "barriers_ev": {"electrons": 0.136, "holes": 2.375}, "r2scan_gap_at_one_k_point_ev": 2.317, "largest_force_left_ev_angstrom": 0.066, "structure_from_learned_potential": {"lattice_angstrom": [[9.228, 5.328, 0.0], [-9.228, 5.328, 0.0], [0.0, 0.0, 43.412]], "sites_fractional": [["Si", 0.0027, 0.5017, 0.6306], ["Si", 0.1677, 0.836, 0.6313], ["Si", 0.0023, 0.0035, 0.6326], ["Si", 0.1715, 0.3359, 0.6304], ["Si", 0.3355, 0.6655, 0.6313], ["Si", 0.3351, 0.1694, 0.632], ["Si", 0.5094, 0.501, 0.6315], ["Si", 0.6656, 0.8313, 0.6324], ["Si", 0.4976, 0.0, 0.6328], ["Si", 0.6694, 0.3318, 0.6292], ["Si", 0.84, 0.674, 0.6321], ["Si", 0.8314, 0.1642, 0.6311], ["C", 0.1699, 0.669, 0.6171], ["C", 0.3339, 0.0024, 0.6174], ["C", 0.168, 0.1675, 0.6173], ["C", 0.3394, 0.5012, 0.617], ["C", 0.5007, 0.834, 0.6179], ["C", 0.5014, 0.3327, 0.6163], ["C", 0.6713, 0.6691, 0.6171], ["C", 0.8338, 0.9981, 0.6177], ["C", 0.6662, 0.1635, 0.6164], ["C", 0.8365, 0.5042, 0.6174], ["C", 0.0029, 0.838, 0.6169], ["C", 0.0011, 0.3328, 0.6171], ["Si", 0.1674, 0.6673, 0.5734], ["Si", 0.3336, 0.0006, 0.5737], ["Si", 0.1667, 0.1664, 0.5735], ["Si", 0.3347, 0.5003, 0.5734], ["Si", 0.5002, 0.8336, 0.5738], ["Si", 0.4996, 0.333, 0.5731], ["Si", 0.6675, 0.6672, 0.5735], ["Si", 0.8333, 0.9992, 0.5737], ["Si", 0.6661, 0.1654, 0.5732], ["Si", 0.8339, 0.5013, 0.5735], ["Si", 0.0002, 0.8343, 0.5734], ["Si", 0.9999, 0.333, 0.5734], ["C", 0.1667, 0.5, 0.5589], ["C", 0.3333, 0.8333, 0.5589], ["C", 0.1667, 1.0, 0.5589], ["C", 0.3333, 0.3333, 0.5589], ["C", 0.5, 0.6667, 0.5589], ["C", 0.5, 0.1667, 0.5589], ["C", 0.6667, 0.5, 0.5589], ["C", 0.8333, 0.8333, 0.5589], ["C", 0.6667, 1.0, 0.5589], ["C", 0.8333, 0.3333, 0.5589], ["C", 0.0, 0.6667, 0.5589], ["C", 0.0, 0.1667, 0.5589], ["Si", 0.1667, 0.5, 0.5153], ["Si", 0.3333, 0.8333, 0.5153], ["Si", 0.1667, 1.0, 0.5153], ["Si", 0.3333, 0.3333, 0.5153], ["Si", 0.5, 0.6667, 0.5153], ["Si", 0.5, 0.1667, 0.5153], ["Si", 0.6667, 0.5, 0.5153], ["Si", 0.8333, 0.8333, 0.5153], ["Si", 0.6667, 1.0, 0.5153], ["Si", 0.8333, 0.3333, 0.5153], ["Si", 0.0, 0.6667, 0.5153], ["Si", 0.0, 0.1667, 0.5153], ["C", 0.1667, 0.6667, 0.5007], ["C", 0.3333, 0.0, 0.5007], ["C", 0.1667, 0.1667, 0.5007], ["C", 0.3333, 0.5, 0.5007], ["C", 0.5, 0.8333, 0.5007], ["C", 0.5, 0.3333, 0.5007], ["C", 0.6667, 0.6667, 0.5007], ["C", 0.8333, 0.0, 0.5007], ["C", 0.6667, 0.1667, 0.5007], ["C", 0.8333, 0.5, 0.5007], ["C", 0.0, 0.8333, 0.5007], ["C", 0.0, 0.3333, 0.5007], ["Si", 0.1667, 0.6667, 0.4572], ["Si", 0.3333, 0.0, 0.4572], ["Si", 0.1667, 0.1667, 0.4572], ["Si", 0.3333, 0.5, 0.4572], ["Si", 0.5, 0.8333, 0.4572], ["Si", 0.5, 0.3333, 0.4572], ["Si", 0.6667, 0.6667, 0.4572], ["Si", 0.8333, 0.0, 0.4572], ["Si", 0.6667, 0.1667, 0.4572], ["Si", 0.8333, 0.5, 0.4572], ["Si", 0.0, 0.8333, 0.4572], ["Si", 0.0, 0.3333, 0.4572], ["C", 1.0, 0.5, 0.4429], ["C", 0.1667, 0.8333, 0.4429], ["C", 0.0, 0.0, 0.4429], ["C", 0.1667, 0.3333, 0.4429], ["C", 0.3333, 0.6667, 0.4429], ["C", 0.3333, 0.1667, 0.4429], ["C", 0.5, 0.5, 0.4429], ["C", 0.6667, 0.8333, 0.4429], ["C", 0.5, 1.0, 0.4429], ["C", 0.6667, 0.3333, 0.4429], ["C", 0.8333, 0.6667, 0.4429], ["C", 0.8333, 0.1667, 0.4429], ["Si", 1.0, 0.5, 0.3993], ["Si", 0.1667, 0.8333, 0.3993], ["Si", 0.0, 0.0, 0.3993], ["Si", 0.1667, 0.3333, 0.3993], ["Si", 0.3333, 0.6667, 0.3993], ["Si", 0.3333, 0.1667, 0.3993], ["Si", 0.5, 0.5, 0.3993], ["Si", 0.6667, 0.8333, 0.3993], ["Si", 0.5, 1.0, 0.3993], ["Si", 0.6667, 0.3333, 0.3993], ["Si", 0.8333, 0.6667, 0.3993], ["Si", 0.8333, 0.1667, 0.3993], ["C", 0.1667, 0.6667, 0.3847], ["C", 0.3333, 0.0, 0.3847], ["C", 0.1667, 0.1667, 0.3847], ["C", 0.3333, 0.5, 0.3847], ["C", 0.5, 0.8333, 0.3847], ["C", 0.5, 0.3333, 0.3847], ["C", 0.6667, 0.6667, 0.3847], ["C", 0.8333, 0.0, 0.3847], ["C", 0.6667, 0.1667, 0.3847], ["C", 0.8333, 0.5, 0.3847], ["C", 0.0, 0.8333, 0.3847], ["C", 0.0, 0.3333, 0.3847], ["H", 0.1667, 0.6667, 0.3601], ["H", 0.3333, 0.0, 0.3601], ["H", 0.1667, 0.1667, 0.3601], ["H", 0.3333, 0.5, 0.3601], ["H", 0.5, 0.8333, 0.3601], ["H", 0.5, 0.3333, 0.3601], ["H", 0.6667, 0.6667, 0.3601], ["H", 0.8333, 0.0, 0.3601], ["H", 0.6667, 0.1667, 0.3601], ["H", 0.8333, 0.5, 0.3601], ["H", 0.0, 0.8333, 0.3601], ["H", 0.0, 0.3333, 0.3601], ["Si", 0.0041, 0.5023, 0.0006], ["Si", 0.1607, 0.8287, 0.9984], ["Si", 0.998, 0.996, 0.9987], ["Si", 0.1642, 0.3298, 0.9992], ["Si", 0.3345, 0.6728, 0.9983], ["Si", 0.3288, 0.1632, 0.0008], ["Si", 0.5004, 0.4949, 0.9989], ["Si", 0.6605, 0.8294, 0.9992], ["Si", 0.5007, 0.0035, 0.9994], ["Si", 0.6706, 0.3336, 0.0004], ["Si", 0.8318, 0.6687, 0.9983], ["Si", 0.8336, 0.1691, 0.9989], ["C", 0.1684, 0.6684, 0.0145], ["C", 0.3294, 0.9966, 0.0135], ["C", 0.1632, 0.1643, 0.0144], ["C", 0.3334, 0.5007, 0.0119], ["C", 0.4992, 0.8352, 0.0143], ["C", 0.4991, 0.3299, 0.0144], ["C", 0.6644, 0.6643, 0.0138], ["C", 0.831, 0.998, 0.0125], ["C", 0.6676, 0.1669, 0.0148], ["C", 0.8358, 0.5033, 0.0135], ["C", 0.9979, 0.8317, 0.0141], ["C", 0.0008, 0.3338, 0.0147], ["Si", 0.1673, 0.6674, 0.0578], ["Si", 0.3323, 0.999, 0.0575], ["Si", 0.1657, 0.1661, 0.0579], ["Si", 0.3334, 0.5004, 0.0569], ["Si", 0.4998, 0.8337, 0.0577], ["Si", 0.4998, 0.3328, 0.0579], ["Si", 0.6663, 0.6662, 0.0575], ["Si", 0.8328, 0.9996, 0.0571], ["Si", 0.6669, 0.1666, 0.0579], ["Si", 0.834, 0.501, 0.0576], ["Si", 0.9996, 0.8329, 0.0576], ["Si", 0.0002, 0.3333, 0.0579], ["C", 0.1667, 0.5, 0.0724], ["C", 0.3333, 0.8333, 0.0724], ["C", 0.1667, 1.0, 0.0724], ["C", 0.3333, 0.3333, 0.0724], ["C", 0.5, 0.6667, 0.0724], ["C", 0.5, 0.1667, 0.0724], ["C", 0.6667, 0.5, 0.0724], ["C", 0.8333, 0.8333, 0.0724], ["C", 0.6667, 1.0, 0.0724], ["C", 0.8333, 0.3333, 0.0724], ["C", 0.0, 0.6667, 0.0724], ["C", 0.0, 0.1667, 0.0724], ["Si", 0.1667, 0.5, 0.116], ["Si", 0.3333, 0.8333, 0.116], ["Si", 0.1667, 1.0, 0.116], ["Si", 0.3333, 0.3333, 0.116], ["Si", 0.5, 0.6667, 0.116], ["Si", 0.5, 0.1667, 0.116], ["Si", 0.6667, 0.5, 0.116], ["Si", 0.8333, 0.8333, 0.116], ["Si", 0.6667, 1.0, 0.116], ["Si", 0.8333, 0.3333, 0.116], ["Si", 0.0, 0.6667, 0.116], ["Si", 0.0, 0.1667, 0.116], ["C", 0.1667, 0.6667, 0.1305], ["C", 0.3333, 0.0, 0.1305], ["C", 0.1667, 0.1667, 0.1305], ["C", 0.3333, 0.5, 0.1305], ["C", 0.5, 0.8333, 0.1305], ["C", 0.5, 0.3333, 0.1305], ["C", 0.6667, 0.6667, 0.1305], ["C", 0.8333, 0.0, 0.1305], ["C", 0.6667, 0.1667, 0.1305], ["C", 0.8333, 0.5, 0.1305], ["C", 0.0, 0.8333, 0.1305], ["C", 0.0, 0.3333, 0.1305], ["Si", 0.1667, 0.6667, 0.174], ["Si", 0.3333, 0.0, 0.174], ["Si", 0.1667, 0.1667, 0.174], ["Si", 0.3333, 0.5, 0.174], ["Si", 0.5, 0.8333, 0.174], ["Si", 0.5, 0.3333, 0.174], ["Si", 0.6667, 0.6667, 0.174], ["Si", 0.8333, 0.0, 0.174], ["Si", 0.6667, 0.1667, 0.174], ["Si", 0.8333, 0.5, 0.174], ["Si", 0.0, 0.8333, 0.174], ["Si", 0.0, 0.3333, 0.174], ["C", 1.0, 0.5, 0.1884], ["C", 0.1667, 0.8333, 0.1884], ["C", 0.0, 0.0, 0.1884], ["C", 0.1667, 0.3333, 0.1884], ["C", 0.3333, 0.6667, 0.1884], ["C", 0.3333, 0.1667, 0.1884], ["C", 0.5, 0.5, 0.1884], ["C", 0.6667, 0.8333, 0.1884], ["C", 0.5, 1.0, 0.1884], ["C", 0.6667, 0.3333, 0.1884], ["C", 0.8333, 0.6667, 0.1884], ["C", 0.8333, 0.1667, 0.1884], ["Si", 1.0, 0.5, 0.232], ["Si", 0.1667, 0.8333, 0.232], ["Si", 0.0, 0.0, 0.232], ["Si", 0.1667, 0.3333, 0.232], ["Si", 0.3333, 0.6667, 0.232], ["Si", 0.3333, 0.1667, 0.232], ["Si", 0.5, 0.5, 0.232], ["Si", 0.6667, 0.8333, 0.232], ["Si", 0.5, 1.0, 0.232], ["Si", 0.6667, 0.3333, 0.232], ["Si", 0.8333, 0.6667, 0.232], ["Si", 0.8333, 0.1667, 0.232], ["C", 0.1667, 0.6667, 0.2465], ["C", 0.3333, 0.0, 0.2465], ["C", 0.1667, 0.1667, 0.2465], ["C", 0.3333, 0.5, 0.2465], ["C", 0.5, 0.8333, 0.2465], ["C", 0.5, 0.3333, 0.2465], ["C", 0.6667, 0.6667, 0.2465], ["C", 0.8333, 0.0, 0.2465], ["C", 0.6667, 0.1667, 0.2465], ["C", 0.8333, 0.5, 0.2465], ["C", 0.0, 0.8333, 0.2465], ["C", 0.0, 0.3333, 0.2465], ["H", 0.1667, 0.6667, 0.2712], ["H", 0.3333, 0.0, 0.2712], ["H", 0.1667, 0.1667, 0.2712], ["H", 0.3333, 0.5, 0.2712], ["H", 0.5, 0.8333, 0.2712], ["H", 0.5, 0.3333, 0.2712], ["H", 0.6667, 0.6667, 0.2712], ["H", 0.8333, 0.0, 0.2712], ["H", 0.6667, 0.1667, 0.2712], ["H", 0.8333, 0.5, 0.2712], ["H", 0.0, 0.8333, 0.2712], ["H", 0.0, 0.3333, 0.2712], ["Zr", 0.6309, 0.6576, 0.931], ["Zr", 0.8285, 0.0152, 0.8154], ["O", 0.6652, 0.32, 0.6662], ["O", 0.9652, 0.4357, 0.73], ["Zr", 0.3097, 0.9729, 0.8807], ["O", 0.5407, 0.5037, 0.6689], ["O", 0.265, 0.9138, 0.7263], ["O", 0.2188, 0.4145, 0.7557], ["Ga", 0.7903, 0.1065, 0.8984], ["Zr", 0.8307, 0.0449, 0.7051], ["Zr", 0.1512, 0.1457, 0.9293], ["O", 0.6432, 0.4579, 0.9046], ["O", 0.7495, 0.3918, 0.7732], ["Ga", 0.2587, 0.6098, 0.7677], ["Ga", 0.3113, 0.5597, 0.8787], ["O", 0.0085, 0.9883, 0.961], ["O", 0.3133, 0.6814, 0.846], ["O", 0.3424, 0.2497, 0.7812], ["Zr", 0.4241, 0.4501, 0.7597], ["O", 0.4884, 0.6378, 0.9009], ["O", 0.7066, 0.5099, 0.7176], ["O", 0.6328, 0.808, 0.9615], ["O", 0.9894, 0.1696, 0.9096], ["O", 0.633, 0.5754, 0.7772], ["Ga", 0.193, 0.2092, 0.6974], ["O", 0.324, 0.8286, 0.9102], ["O", 0.4619, 0.9885, 0.8499], ["O", 0.6372, 0.941, 0.9075], ["O", 0.3474, 0.4383, 0.8549], ["O", 0.504, 0.0143, 0.9621], ["O", 0.8259, 0.6834, 0.9603], ["O", 0.6728, 0.5953, 0.8489], ["Ga", 0.8574, 0.5215, 0.7417], ["O", 0.8212, 0.1481, 0.6686], ["O", 0.1519, 0.3112, 0.9611], ["O", 0.5654, 0.9054, 0.7216], ["O", 0.4821, 0.9923, 0.6699], ["O", 0.5608, 0.3292, 0.8263], ["O", 0.1345, 0.9669, 0.9087], ["Ga", 0.8853, 0.3107, 0.8455], ["O", 0.9501, 0.6722, 0.8069], ["Zr", 0.996, 0.3049, 0.7651], ["Ga", 0.6895, 0.6669, 0.6944], ["Ga", 0.3965, 0.1586, 0.813], ["O", 0.3362, 0.1847, 0.6704], ["O", 0.8485, 0.1915, 0.9619], ["O", 0.2695, 0.6465, 0.7249], ["Zr", 0.4616, 0.3597, 0.8677], ["O", 0.4805, 0.1538, 0.9003], ["O", 0.3102, 0.1409, 0.8502], ["O", 0.799, 0.1383, 0.7431], ["Zr", 0.6553, 0.1668, 0.7705], ["O", 0.5356, 0.6321, 0.723], ["O", 0.8356, 0.227, 0.8023], ["Ga", 0.1718, 0.6757, 0.9336], ["O", 0.3695, 0.3318, 0.7199], ["O", 0.0765, 0.4354, 0.8489], ["O", 0.0251, 0.509, 0.9627], ["Ga", 0.4904, 0.8737, 0.9356], ["O", 0.0246, 0.1501, 0.787], ["Ga", 0.0317, 0.8583, 0.8248], ["Zr", 0.1213, 0.4667, 0.6994], ["O", 0.0135, 0.5029, 0.668], ["O", 0.8108, 0.7788, 0.9043], ["O", 0.3397, 0.2938, 0.9091], ["O", 0.8192, 0.124, 0.8561], ["O", 0.0368, 0.238, 0.7156], ["O", 0.01, 0.016, 0.6718], ["Zr", 0.0034, 0.3464, 0.9336], ["O", 0.6439, 0.8459, 0.8397], ["O", 0.1818, 0.3433, 0.6685], ["O", 0.4437, 0.6529, 0.7791], ["O", 0.8552, 0.7026, 0.6705], ["O", 0.3274, 0.6475, 0.6693], ["Zr", 0.7313, 0.5232, 0.8129], ["O", 0.8127, 0.8464, 0.7203], ["O", 0.3217, 0.1652, 0.9626], ["O", 0.0753, 0.5016, 0.7878], ["Ga", 0.8283, 0.4855, 0.8942], ["O", 0.9889, 0.6451, 0.9109], ["Zr", 0.5421, 0.3262, 0.6986], ["O", 0.6749, 0.3335, 0.9631], ["Ga", 0.452, 0.7272, 0.7023], ["O", 0.1523, 0.9587, 0.7903], ["O", 0.2645, 0.7668, 0.7903], ["O", 0.1364, 0.8059, 0.9605], ["Ga", 0.7416, 0.7793, 0.8649], ["O", 0.92, 0.9183, 0.8442], ["Ga", 0.1771, 0.8345, 0.7636], ["Zr", 0.6593, 0.7844, 0.7622], ["O", 0.1729, 0.5192, 0.9098], ["O", 0.0006, 0.7184, 0.7399], ["Ga", 0.982, 0.8035, 0.9314], ["O", 0.8479, 0.466, 0.8499], ["O", 0.5118, 0.483, 0.9609], ["O", 0.1221, 0.054, 0.7275], ["O", 0.3374, 0.699, 0.9605], ["Ga", 0.4495, 0.9902, 0.7112], ["Zr", 0.0439, 0.8608, 0.7028], ["Zr", 0.4669, 0.856, 0.822], ["O", 0.5555, 0.1781, 0.7276], ["Ga", 0.1547, 0.1104, 0.7689], ["O", 0.1541, 0.8401, 0.6688], ["Zr", 0.1025, 0.6141, 0.8298], ["Zr", 0.5071, 0.2776, 0.9355], ["O", 0.6406, 0.9521, 0.787], ["O", 0.1482, 0.8181, 0.8496], ["O", 0.4658, 0.0582, 0.791], ["O", 0.84, 0.3136, 0.9019], ["O", 0.8326, 0.8653, 0.7863], ["O", 0.6577, 0.8176, 0.6707]]}, "structure_after_r2scan": {"lattice_angstrom": [[9.228, 5.328, 0.0], [-9.228, 5.328, 0.0], [0.0, 0.0, 43.412]], "sites_fractional": [["Si", 0.0005, 0.5011, 0.6306], ["Si", 0.1663, 0.8355, 0.6314], ["Si", 0.001, 0.003, 0.6325], ["Si", 0.1696, 0.3353, 0.6305], ["Si", 0.3338, 0.6651, 0.6318], ["Si", 0.3336, 0.1688, 0.6318], ["Si", 0.5075, 0.501, 0.6315], ["Si", 0.6663, 0.8329, 0.6325], ["Si", 0.4965, 0.9999, 0.6329], ["Si", 0.6678, 0.3313, 0.6298], ["Si", 0.838, 0.6728, 0.6324], ["Si", 0.8309, 0.1647, 0.6311], ["C", 0.1685, 0.6686, 0.6173], ["C", 0.3327, 0.0019, 0.6174], ["C", 0.1668, 0.1674, 0.6174], ["C", 0.3378, 0.5009, 0.6173], ["C", 0.4998, 0.8338, 0.6183], ["C", 0.5004, 0.3327, 0.6165], ["C", 0.67, 0.6692, 0.6173], ["C", 0.8336, 0.9991, 0.6176], ["C", 0.6654, 0.1637, 0.6166], ["C", 0.8345, 0.5033, 0.6175], ["C", 0.0013, 0.837, 0.6171], ["C", 0.0002, 0.3331, 0.6171], ["Si", 0.1673, 0.6673, 0.5735], ["Si", 0.3333, 0.0005, 0.5737], ["Si", 0.1664, 0.1663, 0.5735], ["Si", 0.3345, 0.5002, 0.5735], ["Si", 0.4999, 0.8334, 0.574], ["Si", 0.4995, 0.3329, 0.5732], ["Si", 0.6674, 0.6672, 0.5736], ["Si", 0.8333, 0.9993, 0.5737], ["Si", 0.666, 0.1654, 0.5733], ["Si", 0.8335, 0.5011, 0.5735], ["Si", 0.9999, 0.8341, 0.5735], ["Si", 0.9998, 0.333, 0.5734], ["C", 0.1667, 0.5, 0.5589], ["C", 0.3333, 0.8333, 0.5589], ["C", 0.1667, 1.0, 0.5589], ["C", 0.3333, 0.3333, 0.5589], ["C", 0.5, 0.6667, 0.5589], ["C", 0.5, 0.1667, 0.5589], ["C", 0.6667, 0.5, 0.5589], ["C", 0.8333, 0.8333, 0.5589], ["C", 0.6667, 1.0, 0.5589], ["C", 0.8333, 0.3333, 0.5589], ["C", 0.0, 0.6667, 0.5589], ["C", 0.0, 0.1667, 0.5589], ["Si", 0.1667, 0.5, 0.5153], ["Si", 0.3333, 0.8333, 0.5153], ["Si", 0.1667, 1.0, 0.5153], ["Si", 0.3333, 0.3333, 0.5153], ["Si", 0.5, 0.6667, 0.5153], ["Si", 0.5, 0.1667, 0.5153], ["Si", 0.6667, 0.5, 0.5153], ["Si", 0.8333, 0.8333, 0.5153], ["Si", 0.6667, 1.0, 0.5153], ["Si", 0.8333, 0.3333, 0.5153], ["Si", 0.0, 0.6667, 0.5153], ["Si", 0.0, 0.1667, 0.5153], ["C", 0.1667, 0.6667, 0.5007], ["C", 0.3333, 0.0, 0.5007], ["C", 0.1667, 0.1667, 0.5007], ["C", 0.3333, 0.5, 0.5007], ["C", 0.5, 0.8333, 0.5007], ["C", 0.5, 0.3333, 0.5007], ["C", 0.6667, 0.6667, 0.5007], ["C", 0.8333, 0.0, 0.5007], ["C", 0.6667, 0.1667, 0.5007], ["C", 0.8333, 0.5, 0.5007], ["C", 0.0, 0.8333, 0.5007], ["C", 0.0, 0.3333, 0.5007], ["Si", 0.1667, 0.6667, 0.4572], ["Si", 0.3333, 0.0, 0.4572], ["Si", 0.1667, 0.1667, 0.4572], ["Si", 0.3333, 0.5, 0.4572], ["Si", 0.5, 0.8333, 0.4572], ["Si", 0.5, 0.3333, 0.4572], ["Si", 0.6667, 0.6667, 0.4572], ["Si", 0.8333, 0.0, 0.4572], ["Si", 0.6667, 0.1667, 0.4572], ["Si", 0.8333, 0.5, 0.4572], ["Si", 0.0, 0.8333, 0.4572], ["Si", 0.0, 0.3333, 0.4572], ["C", 1.0, 0.5, 0.4429], ["C", 0.1667, 0.8333, 0.4429], ["C", 0.0, 0.0, 0.4429], ["C", 0.1667, 0.3333, 0.4429], ["C", 0.3333, 0.6667, 0.4429], ["C", 0.3333, 0.1667, 0.4429], ["C", 0.5, 0.5, 0.4429], ["C", 0.6667, 0.8333, 0.4429], ["C", 0.5, 1.0, 0.4429], ["C", 0.6667, 0.3333, 0.4429], ["C", 0.8333, 0.6667, 0.4429], ["C", 0.8333, 0.1667, 0.4429], ["Si", 1.0, 0.5, 0.3993], ["Si", 0.1667, 0.8333, 0.3993], ["Si", 0.0, 0.0, 0.3993], ["Si", 0.1667, 0.3333, 0.3993], ["Si", 0.3333, 0.6667, 0.3993], ["Si", 0.3333, 0.1667, 0.3993], ["Si", 0.5, 0.5, 0.3993], ["Si", 0.6667, 0.8333, 0.3993], ["Si", 0.5, 1.0, 0.3993], ["Si", 0.6667, 0.3333, 0.3993], ["Si", 0.8333, 0.6667, 0.3993], ["Si", 0.8333, 0.1667, 0.3993], ["C", 0.1667, 0.6667, 0.3847], ["C", 0.3333, 0.0, 0.3847], ["C", 0.1667, 0.1667, 0.3847], ["C", 0.3333, 0.5, 0.3847], ["C", 0.5, 0.8333, 0.3847], ["C", 0.5, 0.3333, 0.3847], ["C", 0.6667, 0.6667, 0.3847], ["C", 0.8333, 0.0, 0.3847], ["C", 0.6667, 0.1667, 0.3847], ["C", 0.8333, 0.5, 0.3847], ["C", 0.0, 0.8333, 0.3847], ["C", 0.0, 0.3333, 0.3847], ["H", 0.1667, 0.6667, 0.3601], ["H", 0.3333, 0.0, 0.3601], ["H", 0.1667, 0.1667, 0.3601], ["H", 0.3333, 0.5, 0.3601], ["H", 0.5, 0.8333, 0.3601], ["H", 0.5, 0.3333, 0.3601], ["H", 0.6667, 0.6667, 0.3601], ["H", 0.8333, 0.0, 0.3601], ["H", 0.6667, 0.1667, 0.3601], ["H", 0.8333, 0.5, 0.3601], ["H", 0.0, 0.8333, 0.3601], ["H", 0.0, 0.3333, 0.3601], ["Si", 0.0037, 0.5011, 0.0009], ["Si", 0.1599, 0.8274, 0.9987], ["Si", 0.9982, 0.9959, 0.9992], ["Si", 0.1638, 0.3289, 0.9994], ["Si", 0.3344, 0.6723, 0.9987], ["Si", 0.329, 0.1631, 0.001], ["Si", 0.4998, 0.4945, 0.9992], ["Si", 0.6602, 0.8286, 0.9996], ["Si", 0.5002, 0.0028, 0.9999], ["Si", 0.6695, 0.3328, 0.0007], ["Si", 0.8312, 0.6681, 0.9988], ["Si", 0.8328, 0.1682, 0.9993], ["C", 0.1679, 0.6675, 0.0146], ["C", 0.3289, 0.996, 0.0135], ["C", 0.1636, 0.1642, 0.0145], ["C", 0.3328, 0.5001, 0.0118], ["C", 0.4992, 0.8349, 0.0145], ["C", 0.4987, 0.3297, 0.0146], ["C", 0.664, 0.6637, 0.0141], ["C", 0.8308, 0.9975, 0.0125], ["C", 0.6671, 0.1664, 0.0149], ["C", 0.8355, 0.5026, 0.0135], ["C", 0.9975, 0.8312, 0.0142], ["C", 0.0004, 0.3328, 0.0147], ["Si", 0.1673, 0.6672, 0.0579], ["Si", 0.3321, 0.9987, 0.0575], ["Si", 0.1657, 0.166, 0.0579], ["Si", 0.3331, 0.5002, 0.057], ["Si", 0.4998, 0.8336, 0.0578], ["Si", 0.4997, 0.3326, 0.0579], ["Si", 0.6663, 0.666, 0.0576], ["Si", 0.8327, 0.9994, 0.0571], ["Si", 0.6668, 0.1664, 0.058], ["Si", 0.8339, 0.5009, 0.0576], ["Si", 0.9995, 0.8327, 0.0577], ["Si", 0.0001, 0.3331, 0.0579], ["C", 0.1667, 0.5, 0.0724], ["C", 0.3333, 0.8333, 0.0724], ["C", 0.1667, 1.0, 0.0724], ["C", 0.3333, 0.3333, 0.0724], ["C", 0.5, 0.6667, 0.0724], ["C", 0.5, 0.1667, 0.0724], ["C", 0.6667, 0.5, 0.0724], ["C", 0.8333, 0.8333, 0.0724], ["C", 0.6667, 1.0, 0.0724], ["C", 0.8333, 0.3333, 0.0724], ["C", 0.0, 0.6667, 0.0724], ["C", 0.0, 0.1667, 0.0724], ["Si", 0.1667, 0.5, 0.116], ["Si", 0.3333, 0.8333, 0.116], ["Si", 0.1667, 1.0, 0.116], ["Si", 0.3333, 0.3333, 0.116], ["Si", 0.5, 0.6667, 0.116], ["Si", 0.5, 0.1667, 0.116], ["Si", 0.6667, 0.5, 0.116], ["Si", 0.8333, 0.8333, 0.116], ["Si", 0.6667, 1.0, 0.116], ["Si", 0.8333, 0.3333, 0.116], ["Si", 0.0, 0.6667, 0.116], ["Si", 0.0, 0.1667, 0.116], ["C", 0.1667, 0.6667, 0.1305], ["C", 0.3333, 0.0, 0.1305], ["C", 0.1667, 0.1667, 0.1305], ["C", 0.3333, 0.5, 0.1305], ["C", 0.5, 0.8333, 0.1305], ["C", 0.5, 0.3333, 0.1305], ["C", 0.6667, 0.6667, 0.1305], ["C", 0.8333, 0.0, 0.1305], ["C", 0.6667, 0.1667, 0.1305], ["C", 0.8333, 0.5, 0.1305], ["C", 0.0, 0.8333, 0.1305], ["C", 0.0, 0.3333, 0.1305], ["Si", 0.1667, 0.6667, 0.174], ["Si", 0.3333, 0.0, 0.174], ["Si", 0.1667, 0.1667, 0.174], ["Si", 0.3333, 0.5, 0.174], ["Si", 0.5, 0.8333, 0.174], ["Si", 0.5, 0.3333, 0.174], ["Si", 0.6667, 0.6667, 0.174], ["Si", 0.8333, 0.0, 0.174], ["Si", 0.6667, 0.1667, 0.174], ["Si", 0.8333, 0.5, 0.174], ["Si", 0.0, 0.8333, 0.174], ["Si", 0.0, 0.3333, 0.174], ["C", 1.0, 0.5, 0.1884], ["C", 0.1667, 0.8333, 0.1884], ["C", 0.0, 0.0, 0.1884], ["C", 0.1667, 0.3333, 0.1884], ["C", 0.3333, 0.6667, 0.1884], ["C", 0.3333, 0.1667, 0.1884], ["C", 0.5, 0.5, 0.1884], ["C", 0.6667, 0.8333, 0.1884], ["C", 0.5, 1.0, 0.1884], ["C", 0.6667, 0.3333, 0.1884], ["C", 0.8333, 0.6667, 0.1884], ["C", 0.8333, 0.1667, 0.1884], ["Si", 1.0, 0.5, 0.232], ["Si", 0.1667, 0.8333, 0.232], ["Si", 0.0, 0.0, 0.232], ["Si", 0.1667, 0.3333, 0.232], ["Si", 0.3333, 0.6667, 0.232], ["Si", 0.3333, 0.1667, 0.232], ["Si", 0.5, 0.5, 0.232], ["Si", 0.6667, 0.8333, 0.232], ["Si", 0.5, 1.0, 0.232], ["Si", 0.6667, 0.3333, 0.232], ["Si", 0.8333, 0.6667, 0.232], ["Si", 0.8333, 0.1667, 0.232], ["C", 0.1667, 0.6667, 0.2465], ["C", 0.3333, 0.0, 0.2465], ["C", 0.1667, 0.1667, 0.2465], ["C", 0.3333, 0.5, 0.2465], ["C", 0.5, 0.8333, 0.2465], ["C", 0.5, 0.3333, 0.2465], ["C", 0.6667, 0.6667, 0.2465], ["C", 0.8333, 0.0, 0.2465], ["C", 0.6667, 0.1667, 0.2465], ["C", 0.8333, 0.5, 0.2465], ["C", 0.0, 0.8333, 0.2465], ["C", 0.0, 0.3333, 0.2465], ["H", 0.1667, 0.6667, 0.2712], ["H", 0.3333, 0.0, 0.2712], ["H", 0.1667, 0.1667, 0.2712], ["H", 0.3333, 0.5, 0.2712], ["H", 0.5, 0.8333, 0.2712], ["H", 0.5, 0.3333, 0.2712], ["H", 0.6667, 0.6667, 0.2712], ["H", 0.8333, 0.0, 0.2712], ["H", 0.6667, 0.1667, 0.2712], ["H", 0.8333, 0.5, 0.2712], ["H", 0.0, 0.8333, 0.2712], ["H", 0.0, 0.3333, 0.2712], ["Zr", 0.6287, 0.6557, 0.932], ["Zr", 0.8172, 0.0046, 0.816], ["O", 0.6619, 0.3196, 0.6668], ["O", 0.9516, 0.4229, 0.7304], ["Zr", 0.3032, 0.9693, 0.8811], ["O", 0.536, 0.5035, 0.6692], ["O", 0.2542, 0.9019, 0.7267], ["O", 0.2083, 0.4007, 0.7595], ["Ga", 0.7887, 0.1005, 0.8988], ["Zr", 0.8231, 0.0369, 0.7041], ["Zr", 0.1501, 0.1425, 0.9298], ["O", 0.639, 0.4478, 0.9045], ["O", 0.7367, 0.3825, 0.7731], ["Ga", 0.2447, 0.5962, 0.7691], ["Ga", 0.3066, 0.5568, 0.8783], ["O", 0.0098, 0.9889, 0.9614], ["O", 0.3035, 0.6766, 0.8462], ["O", 0.3331, 0.2412, 0.7821], ["Zr", 0.4139, 0.4412, 0.7601], ["O", 0.4942, 0.6278, 0.8977], ["O", 0.6955, 0.5049, 0.7182], ["O", 0.6313, 0.8042, 0.962], ["O", 0.987, 0.1651, 0.9102], ["O", 0.6203, 0.5674, 0.7778], ["Ga", 0.1845, 0.2011, 0.6971], ["O", 0.3199, 0.8228, 0.9103], ["O", 0.4517, 0.9802, 0.8499], ["O", 0.6369, 0.9332, 0.9086], ["O", 0.3313, 0.4292, 0.8541], ["O", 0.5039, 0.0148, 0.9625], ["O", 0.8235, 0.6828, 0.9605], ["O", 0.6563, 0.5848, 0.8487], ["Ga", 0.8461, 0.5121, 0.7416], ["O", 0.8232, 0.1515, 0.6688], ["O", 0.1503, 0.3083, 0.9611], ["O", 0.5459, 0.8935, 0.7225], ["O", 0.4817, 0.9951, 0.67], ["O", 0.5538, 0.3241, 0.8272], ["O", 0.1288, 0.9603, 0.9093], ["Ga", 0.8762, 0.3033, 0.8451], ["O", 0.9386, 0.6637, 0.8076], ["Zr", 0.985, 0.2937, 0.7657], ["Ga", 0.6827, 0.6661, 0.6942], ["Ga", 0.3911, 0.1536, 0.814], ["O", 0.3325, 0.1826, 0.6704], ["O", 0.8466, 0.1903, 0.9622], ["O", 0.2509, 0.6266, 0.7262], ["Zr", 0.4585, 0.3676, 0.8675], ["O", 0.4767, 0.132, 0.9028], ["O", 0.308, 0.1381, 0.8516], ["O", 0.7881, 0.1262, 0.7426], ["Zr", 0.645, 0.1574, 0.7696], ["O", 0.5265, 0.6266, 0.7233], ["O", 0.8251, 0.2181, 0.8023], ["Ga", 0.171, 0.6713, 0.9344], ["O", 0.3589, 0.3259, 0.72], ["O", 0.0662, 0.4307, 0.85], ["O", 0.0269, 0.5063, 0.963], ["Ga", 0.4864, 0.8757, 0.9356], ["O", 0.0121, 0.1371, 0.7871], ["Ga", 0.018, 0.8492, 0.8254], ["Zr", 0.1051, 0.4538, 0.699], ["O", 0.005, 0.5005, 0.6681], ["O", 0.8054, 0.7685, 0.9041], ["O", 0.3409, 0.286, 0.9087], ["O", 0.8146, 0.1181, 0.8565], ["O", 0.0301, 0.2311, 0.7162], ["O", 0.0079, 0.0139, 0.672], ["Zr", 0.0005, 0.3429, 0.9341], ["O", 0.6307, 0.8387, 0.8401], ["O", 0.1747, 0.3383, 0.6688], ["O", 0.4329, 0.6461, 0.7796], ["O", 0.8515, 0.6994, 0.671], ["O", 0.3217, 0.6451, 0.6698], ["Zr", 0.7207, 0.5165, 0.8127], ["O", 0.804, 0.8405, 0.7211], ["O", 0.3222, 0.1658, 0.9628], ["O", 0.0611, 0.4904, 0.7887], ["Ga", 0.8239, 0.478, 0.8943], ["O", 0.9845, 0.636, 0.9116], ["Zr", 0.5338, 0.3222, 0.6982], ["O", 0.6727, 0.3327, 0.9634], ["Ga", 0.4313, 0.7136, 0.7048], ["O", 0.1393, 0.9486, 0.7906], ["O", 0.2519, 0.757, 0.7905], ["O", 0.1329, 0.8009, 0.9608], ["Ga", 0.7194, 0.7657, 0.8662], ["O", 0.9041, 0.9063, 0.8449], ["Ga", 0.1643, 0.8246, 0.764], ["Zr", 0.6485, 0.7774, 0.7624], ["O", 0.175, 0.5156, 0.9106], ["O", 0.9902, 0.7093, 0.7398], ["Ga", 0.9787, 0.7962, 0.9315], ["O", 0.8388, 0.4589, 0.8501], ["O", 0.5114, 0.4831, 0.9612], ["O", 0.1163, 0.0464, 0.7276], ["O", 0.338, 0.6999, 0.9607], ["Ga", 0.4385, 0.9845, 0.7106], ["Zr", 0.0384, 0.8536, 0.7026], ["Zr", 0.456, 0.8505, 0.8214], ["O", 0.5426, 0.1712, 0.7276], ["Ga", 0.1464, 0.1024, 0.7691], ["O", 0.1538, 0.8402, 0.669], ["Zr", 0.0914, 0.6076, 0.8305], ["Zr", 0.5069, 0.2687, 0.9352], ["O", 0.6314, 0.9448, 0.7871], ["O", 0.1359, 0.8107, 0.8502], ["O", 0.4591, 0.0521, 0.7919], ["O", 0.8354, 0.3065, 0.9024], ["O", 0.8182, 0.8513, 0.7873], ["O", 0.6673, 0.8259, 0.6708]]}, "definitions": "The barrier for holes is the channel's valence edge less the insulator's, and that for electrons is the insulator's conduction edge less the channel's. By our own rule, the glass's valence edge passes over one filled level for every 20 anions, which in oxides usually puts it 0.2 to 0.7 eV under the highest, and with nitrogen can put it further. Its conduction edge passes over up to as many empty levels that are spread over fewer than ten atoms.", "run_times": ["r²SCAN and HSE06 on the channel's crystal (8 atoms): 8 s on 16 vCPUs (Intel Xeon).", "melt, quench and vibrations of the glass with PET-MAD, 6 runs (110 atoms): 1,661 to 1,994 s each on 4 vCPUs (AMD EPYC).", "r²SCAN relaxation of the glass in the DFT code, 6 runs (110 atoms): 145 to 671 s each on 16 vCPUs (AMD EPYC, Intel Xeon).", "levels of the glass in the DFT code, once with HSE06 and twice with dielectric-dependent PBE0, 6 runs (110 atoms): 253 to 833 s each on 16 vCPUs (AMD EPYC, Intel Xeon).", "melt and quench of the insulator on the channel with PET-MAD, 10 runs (279 atoms): 617 to 3,251 s each on 16 vCPUs (AMD EPYC, Intel Xeon).", "r²SCAN relaxation of the stack in the DFT code, 10 runs (375 atoms): 192 to 665 s each on 16 vCPUs (AMD EPYC, Intel Xeon)."]}